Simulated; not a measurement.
{"formula": "HfTi2Pd9", "space_group": "P4/mmm", "property": "magnetic ground state among collinear orders", "method": {"name": "r²SCAN", "program": "dft", "known_error": "On metals with no moment on V to Ni or in an f shell in our tests, it told rightly whether a magnet has a net moment or is an antiferromagnet in 4 of 7, gave moments to 7 of 18 that have no magnetic order, and made weak magnets' moments several times too large. Its competing phases and elements may have used any of our builds. Put on one zero, their energies agreed within 0.13 meV per atom in nine of ten, but about one magnetic run in fifty ended in another state."}, "notes": ["The moments are spins alone, and a site's is that within a sphere whose radius is about 0.4 of its atom's shortest bond.", "The values with spin–orbit coupling rest on a further run, with no atom moved and the spins started along c. All the others leave it out.", "The polarisation is averaged over about 0.1 eV."], "caution": "Some of these results are doubtful; see the notes after them.", "structure": {"cell": {"a": 3.926, "c": 11.755}, "sites": [["Hf", "1a", 0, 0, 0], ["Ti", "2g", 0, 0, 0.3366], ["Pd", "1c", 0.5, 0.5, 0], ["Pd", "2e", 0, 0.5, 0.5], ["Pd", "2h", 0.5, 0.5, 0.3357], ["Pd", "4i", 0, 0.5, 0.1715]], "relaxed_in": "r²SCAN", "starting_structure": "a calculated one from the Alexandria database"}, "values": {"magnetic_order": "ferromagnetic", "kind_of_order_is_decided_in_this_method": false, "net_moment_μB_per_formula_unit": 0.19, "magnetisation_T": 0.012, "site_moments_μB": {"Ti": 0.11}, "spin_polarisation_at_fermi_level_percent": 47, "with_spin_orbit": {"net_spin_moment_μB_per_formula_unit": 0.13}, "without_it_on_the_same_k_points": {"net_spin_moment_μB_per_formula_unit": 0.15}, "list_of_orders": [{"order": "parallel spins", "energy_meV_per_magnetic_atom": 0}, {"order": "no moments", "energy_meV_per_magnetic_atom": 0.6}]}, "ground_state": {"method": "r²SCAN", "program": "dft", "energy_above_hull_meV_per_atom": 12}, "notes_on_the_results": {"notes": ["By their coarse meshes of k-points, the list's energies can be several meV off.", "The magnetic order is undecided, since no order with opposed spins was tried. The values are for parallel spins. DFT often gives a metal weak moments that the real one lacks, so this one's may not be real.", "This is the lowest state found from two collinear starts. The list's distances and energies, per Ti, are from rougher runs with fewer k-points, on the structure relaxed from parallel spins. With the full k-points, and relaxed only where that promised a gain, the best other state lies 0.5 meV per Ti higher."]}}